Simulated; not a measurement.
{"formula": "V3AuC2", "space_group": "P6_3/mmc", "property": "relaxed structure and formation energy", "method": {"name": "r²SCAN", "program": "dft", "known_error": "On alloys and other crystals with few anions or none in our tests, it missed measured formation enthalpies by 0.05 eV per atom and volumes by 1.5% on average. Its competing phases and elements may have used any of our builds. Put on one zero, their energies agreed within 0.13 meV per atom in nine of ten, but about one magnetic run in fifty ended in another state."}, "notes": ["A learned potential took the relaxation's first steps, and DFT finished it. No distortion of lower symmetry was looked for, except any that an order of spins or orbitals brings, so the crystal may be unstable against one.", "The values with spin–orbit coupling rest on a further run, with no atom moved. All the others leave it out.", "The hull is built from a list of measured and predicted phases of these elements, in the same method. Most of those were relaxed by a learned potential and then loosely by DFT, which in a few left the potential's cell as it was.", "In our tests the cohesive energies of 22 transition metals missed by 0.4 eV per atom on average, and a compound carries its elements' errors in proportion.", "The states at the Fermi level are averaged over about 0.1 eV.", "A label such as V1 counts that element's sites, in the structure's order.", "The formation energy is relative to bcc V, fcc Au and graphite.", "Our list of phases has no other structure of this formula, so none was compared."], "structure": {"cell": {"a": 2.952, "c": 17.971}, "sites": [["V", "2a", 0, 0, 0], ["V", "4f", "1/3", "2/3", 0.1238], ["Au", "2b", 0, 0, 0.25], ["C", "4f", "1/3", "2/3", 0.5691]], "relaxed_in": "r²SCAN", "before_relaxation": {"source": "a calculated one from the Open Quantum Materials Database", "space_group": "P6_3/mmc", "cell": {"a": 2.961, "c": 18.088}, "sites": [["V", "2a", 0, 0, 0], ["V", "4f", "1/3", "2/3", 0.1233], ["Au", "2b", 0, 0, 0.25], ["C", "4f", "1/3", "2/3", 0.5685]]}}, "values": {"formation_energy_eV_per_atom": -0.484, "energy_above_hull_meV_per_atom": 48, "cohesive_energy_eV_per_atom": 5.93, "band_gap_eV": 0.0, "states_at_fermi_level_per_eV_per_atom": 0.82, "unenhanced_sommerfeld_coefficient_mJ_per_K2_per_mol_of_atoms": 1.92, "density_g_per_cm3": 9.15, "volume_Å3_per_atom": 11.3, "magnetic_order": "none", "list_of_orders": [{"order": "parallel spins (0.2 μB on V)", "energy_meV_per_magnetic_atom": -1.5}, {"order": "no moments", "energy_meV_per_magnetic_atom": 0}], "formation_energy_with_spin_orbit_eV_per_atom": -0.493, "band_gap_with_spin_orbit_eV": 0.0, "states_at_fermi_level_with_spin_orbit_per_eV_per_atom": 0.8, "dimensions_of_bonding": 3, "is_polar": false, "nearest_neighbours_Å": {"V–C": 1.97, "V–Au": 2.84}, "neighbours": {"V1": "6 C at 2.11 Å and 12 V (6 at 2.80 and 6 at 2.95 Å) [VC₆ octahedron]", "V2": "3 C at 1.97 Å, 9 V (3 at 2.80 and 6 at 2.95 Å) and 3 Au at 2.84 Å", "Au": "6 V at 2.84 Å and 6 Au at 2.95 Å [anticuboctahedron]", "C": "6 V (3 at 1.97 and 3 at 2.11 Å) [CV₆ octahedron, angles 87 to 97°]"}, "lowest_mixture_of_other_formulas": [{"formula": "V6C5", "space_group": "P3_112", "share_of_atoms": 0.688, "formation_energy_eV_per_atom": -0.662, "structure_is_from": "the Materials Project"}, {"formula": "VAu2", "space_group": "Immm", "share_of_atoms": 0.25, "formation_energy_eV_per_atom": -0.168, "structure_is_from": "the Materials Project"}, {"formula": "V2C", "space_group": "Pnma", "share_of_atoms": 0.062, "formation_energy_eV_per_atom": -0.572, "structure_is_by_analogy": true}], "energy_above_that_mixture_meV_per_atom": 48}, "notes_on_the_results": {"notes": ["Through its 6 C, V1 shares edges with 12 V, and corners with 6 V (V–C–V 174°). Through its 3 C, V2 shares edges with 3 V, and corners with 9 V (V–C–V 97 to 174°). That count leaves out Au.", "The V₂C in the mixture lies 9 meV per atom below a measured form, which is in space group Pbcn (COD 1533881).", "This is the lowest state found from ten collinear starts. The list's distances and energies, per magnetic atom, are from rougher runs with fewer k-points, on the structure relaxed from parallel spins. With the two compared states relaxed and with the full k-points, the lowest of them loses its moments. The atoms that count as magnetic here are 2/3 of the V."]}, "run_times": {"relaxation_and_ground_state": ["The learned potential PET-OMat, first guess at the structure, which DFT may not use (12 atoms): 8 s on 4 vCPUs (AMD EPYC).", "r²SCAN single point, 13 runs (12 atoms): from 8 s (288 k-points, light settings) to 35 s (288 k-points, spin-polarised, light settings) on 4 vCPUs (AMD EPYC), summing to 4.6 min.", "r²SCAN single point, 8 runs (spin-polarised): from 13 s (12 atoms, 867 k-points) to 60 s (24 atoms, 144 k-points, light settings) on 16 vCPUs (AMD EPYC), summing to 5.2 min.", "r²SCAN relaxation, 2 runs (12 atoms, 507 k-points, spin-polarised): 15 s (6 steps) and 17 s (5 steps) on 16 vCPUs (AMD EPYC).", "r²SCAN single point with band energies (12 atoms, 507 k-points, bands at 162 k-points): 9 s on 16 vCPUs (AMD EPYC).", "r²SCAN single point with density of states (12 atoms, 200 k-points, 1,600-point k-mesh for the density of states): 20 s on 4 vCPUs (AMD EPYC).", "r²SCAN+SOC single point with density of states (12 atoms, 200 k-points, 1,600-point k-mesh for the density of states): 32 s on 16 vCPUs (AMD EPYC).", "Together these used 2.0 vCPU-hours."]}}